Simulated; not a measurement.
{"property": "XPS core-level shifts at a defect", "host": "α-quartz SiO₂", "formula": "SiO2", "space_group": "P3_221", "defect": "C on a site of O next to an interstitial Na", "symbol": "C_O–Na_i(-1)", "charge": -1, "series": ["Core-level shifts of C in α-quartz SiO₂", "Core-level shifts of Na in α-quartz SiO₂", "Core-level shifts of the host's atoms around a guest on a site of O next to an interstitial Na in α-quartz SiO₂"], "method": "Every value is calculated by DFT, and not measured, in the plane-wave PAW program VASP 6.6.1. The cell has 144 sites, on a lattice from r²SCAN in our DFT code, with one mean-value k-point, a cutoff of 410 eV, a finer grid for the density than usual and the PAW files C, Na_pv, O and Si_GW. The start is the lowest state of this charge in an earlier search of many sites, shapes and spins, in r²SCAN and HSE06. Its relaxation is in the meta-GGA r²SCAN, as a closed shell. That state's bonds, charges and core levels are used to choose at most three atoms, within 5.5 Å of the defect. On that structure, r²SCAN, the screened hybrid HSE06 and the GGA PBEsol give each one's binding energy as the difference of two total energies (ΔSCF), without and with a whole core hole. Its electron leaves the cell, the valence electrons relax, and the atoms and the other core electrons are held. The hole has no spin, and there is no spin–orbit coupling. Such an energy holds a constant of the PAW file, so only its shift is given, from a reference in the same supercell. Our own code aligns each cell with the perfect one by its far atoms' core levels, and takes out the potential of a charged defect's images, as Kumagai and Oba's point charges (Phys. Rev. B 89, 195205) in the crystal's calculated static permittivity. Bader charges are from critic2, with the smooth valence density summed in the whole density's basins, so they can differ from all-electron ones. The warm-ups start from neutral atoms' density, which in a charged cell draws a harmless warning from VASP's mixer (BRMIX).", "definitions": "A positive shift is to a higher binding energy. It's that between two peaks of one sample, with one Fermi level, in the limit of few defects. A defect that moves the Fermi level also moves all the peaks together, which isn't counted. A charged defect's own potential is counted, with no screening by free carriers or by a nearby defect of the other sign. The initial-state part is from the Kohn–Sham core level in the ground state, and the screening part is the rest, which is negative where the electrons screen the hole better than at the reference. The final state is the one that an SCF with a closed shell reached, and there are no satellites, widths or intensities. Few atoms lie beside a dilute defect, so a shift doesn't show that its peak could be seen. A small v is a vacancy.", "lab_check": "This method missed its lab check, whose mark was a mean miss of 25%. On 36 shifts of a host's atom with one or two known bonds changed, r²SCAN's mean miss was 0.63 eV, or 56% of the measured shifts' mean size (59% in HSE06 and 52% in PBEsol). Of the 34 that were measured at 0.3 eV or more, it gave 33 the right sign and 1 almost no shift, but it gave the smaller shift of Si–H in silicon the wrong sign. All are lines of O, C, Si, Ge or As, so no metal's line was checked, and none was measured at a lone defect in a bulk crystal. They are of the same bond at a surface, at an interface or in a film, where its strain, screening and charge differ. Our shift was too large in 13 of the 14 where our defect was charged (mostly O–H), and too small in 15 of the 22 where it was neutral. On 6 shifts between two forms of a guest, mostly in heavily doped or implanted samples, r²SCAN's mean miss was 2.55 eV (89%), with every sign right. Most of that miss is from two shifts in SiO₂ between forms of opposite charge, which it made about 2.5 times too large.", "known_error": "In our tests in r²SCAN, a cell about twice as large moved 35 shifts at 16 charged defects by a mean 0.02 eV (1.5% of their mean size) and at most 0.08, and 12 shifts at 6 neutral ones by a mean 0.04 eV (6%) and at most 0.15, at a deep defect in silicon. A cutoff of 600 eV with harder PAW files for the light elements moved 20 shifts by a mean 0.01 eV (0.7%). Like atoms' core levels in the perfect cells differ by up to 0.04 eV, and mostly by under 0.01, so a shift of under 0.1 eV means little. Searching 61 defects again, with three times the random moves, found a lower state at 7 of their 183 stable charges (4%).", "lines": [{"line": "C 1s", "atom": "C2", "which": "the defect's own C", "neighbours_in_r²SCAN": "3 Si at 1.75 to 1.76 Å", "Bader_charge_in_r²SCAN_e": -2.78, "against": "the line of C_Si(0) in the same crystal", "shift_eV": {"r²SCAN": -11.61, "HSE06": -11.73, "PBEsol": -11.02}, "agreement_between_methods": "The three methods agree on the sign. They span 0.71 eV, or 6% of their mean size.", "parts_in_r²SCAN_eV": {"initial_state": -10.49, "screening": -1.12}, "alignment_and_images_included_in_r²SCAN_eV": -0.59, "reference_sites_in_r²SCAN": [{"neighbours": "4 O at 1.39 to 1.40 Å", "Bader_charge_e": 2.34}]}, {"line": "Na 1s", "atom": "Na3", "which": "the defect's own Na", "neighbours_in_r²SCAN": "5 O at 2.14 to 2.61 Å and 1 Si at 2.74 Å", "Bader_charge_in_r²SCAN_e": 0.87, "against": "the line of Na_i(+1) in the same crystal", "shift_eV": {"r²SCAN": -2.6, "HSE06": -2.61, "PBEsol": -2.54}, "agreement_between_methods": "The three methods agree on the sign. They span 0.07 eV, or 3% of their mean size.", "parts_in_r²SCAN_eV": {"initial_state": -2.52, "screening": -0.08}, "alignment_and_images_included_in_r²SCAN_eV": -1.43, "reference_sites_in_r²SCAN": [{"neighbours": "6 O at 2.17 to 2.47 Å and 2 Si at 2.80 to 2.81 Å", "Bader_charge_e": 0.87}]}, {"line": "O 1s", "atom": "O9", "which": "the O whose bonds the defect changes most, or one of several such, which is on or near a site of its own, 1.8 Å from the nearest part of the defect", "neighbours_in_r²SCAN": "1 Si at 1.55 Å and 1 Na at 2.17 Å", "Bader_charge_in_r²SCAN_e": -1.57, "against": "the line of O in the perfect crystal", "shift_eV": {"r²SCAN": -4.33, "HSE06": -4.36, "PBEsol": -4.19}, "agreement_between_methods": "The three methods agree on the sign. They span 0.17 eV, or 4% of their mean size.", "parts_in_r²SCAN_eV": {"initial_state": -3.89, "screening": -0.44}, "alignment_and_images_included_in_r²SCAN_eV": -0.63, "reference_sites_in_r²SCAN": [{"neighbours": "2 Si at 1.61 to 1.62 Å", "Bader_charge_e": -1.63}]}], "structure_in_r²SCAN": {"shape": "One Si lies between the sites, with 3 O at 1.62 to 1.67 Å and 1 C at 1.76 Å. One C lies 0.34 Å from a 2-fold site of O, with 3 Si at 1.75 to 1.76 Å. One Na lies between the sites, with 5 O at 2.14 to 2.61 Å and 1 Si at 2.74 Å. A 4-fold site of Si is empty, 1.52 Å from the Si, 3.28 Å from the C and 2.03 Å from the Na.", "largest_force_eV_per_Å": 0.02, "nearest_and_most_shifted_atoms": {"columns": "atom, x, y and z (Å from the defect's middle), Bader charge (e), and initial-state shift (eV; C 1s, Na 1s, O 1s and Si 2p) from its own site in the perfect crystal, or for one of the defect's own atoms from its reference", "rows": ["Si1 0.031 -0.748 -0.037 +3.13 -1.74", "C2 -0.329 -1.970 -1.250 -2.78 -10.49", "Na3 0.110 2.322 0.330 +0.87 -2.52", "O4 -0.225 -1.211 1.499 -1.63 -1.36", "O5 1.534 -0.062 0.058 -1.64 -1.02", "O6 -0.915 0.581 -0.385 -1.65 -1.01", "Si7 0.152 -3.597 -0.832 +3.14 -1.77", "Si8 -1.303 -1.568 -2.649 +3.14 -1.74", "O9 0.086 1.584 2.370 -1.57 -3.89", "O10 -0.852 4.463 0.240 -1.64 -0.08", "O11 1.996 3.250 1.567 -1.64 -0.94", "O12 2.014 2.057 -1.434 -1.64 -0.31", "Si13 1.107 2.636 2.863 +3.21 -2.19", "O14 1.654 -3.560 -0.171 -1.65 -1.16", "O15 0.249 3.831 -2.016 -1.64 -0.16", "O16 -2.442 -0.409 -2.294 -1.64 -1.13", "O17 -0.813 -4.292 0.321 -1.64 -1.17", "O18 0.407 3.993 3.451 -1.64 -1.24"]}, "references": {"C_Si(0)": "One C lies on a 4-fold site of Si, with 4 O at 1.39 to 1.40 Å.", "Na_i(+1)": "One Na lies between the sites, with 6 O at 2.17 to 2.47 Å and 2 Si at 2.80 to 2.81 Å."}, "primitive_cell_Å": ["4.9192 0.0000 0.0000", "-2.4596 4.2602 0.0000", "0.0000 0.0000 5.4160"], "supercell_matrix": [[-2, 1, 0], [-2, -3, 0], [2, 1, 2]], "nearest_image_Å": 13}, "run_times": ["r²SCAN relaxation in VASP, with core levels and a triplet's single point, 3 runs (144 to 145 atoms): 633 to 1,009 s each on 16 vCPUs (AMD EPYC).", "r²SCAN relaxation of the perfect cell in VASP, with core levels (144 atoms): 308 s on 16 vCPUs (AMD EPYC).", "r²SCAN single point in VASP, and its Bader charges in critic2, 4 runs (144 to 145 atoms): 327 to 500 s each on 16 vCPUs (AMD EPYC, Intel Xeon).", "r²SCAN single points without a core hole and with each, in VASP, from a semilocal warm-up, 4 runs (144 to 145 atoms): 286 to 946 s each on 16 vCPUs (AMD EPYC, Intel Xeon).", "HSE06 single point without a core hole, in VASP, from a semilocal warm-up, 4 runs (144 to 145 atoms): 501 to 994 s each on 16 vCPUs (AMD EPYC, Intel Xeon).", "HSE06 single point with a core hole, in VASP, from a semilocal warm-up, 6 runs (144 to 145 atoms): 522 to 887 s each on 16 vCPUs (AMD EPYC, Intel Xeon).", "PBEsol single points without a core hole and with each, in VASP, from a semilocal warm-up, 4 runs (144 to 145 atoms): 141 to 403 s each on 16 vCPUs (AMD EPYC).", "PBEsol single point without a core hole, in VASP, from a semilocal warm-up (144 atoms): 79 s on 16 vCPUs (Intel Xeon)."]}